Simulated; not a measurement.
{"formula": "Mg3HgS4", "space_group": "Pmn2_1", "property": "point defect", "of": {"defect": "S vacancy", "site": ["S", "4b", 0.2413, 0.3389, 0.1282]}, "method": {"name": "HSE06 supercell at one k-point, with the atoms held where r²SCAN left them after a search in PBEsol, and corrected for its size", "program": "VASP 6.6.1, with our DFT code for the band gap and the permittivities, and pydefect 0.10.1 for the correction", "known_error": "Seven anion vacancies' levels were 0.5 eV from measured ones on average."}, "notes": ["Charges from +2 to 0 were calculated, in a supercell of 48 atoms whose images lie 9.6 Å apart. There, at one mean-value k-point, away from Γ, VASP relaxed nine defect structures with PBEsol, and then, with r²SCAN, the best at each charge that the defect held. A relaxation stops, often at its first step in the second functional, once it is predicted to gain under 4 meV more in the first or 8 meV in the second, and that gain is counted. One that runs out of steps may have up to 50 meV left. The size correction (after Kumagai and Oba) uses a static permittivity of 8.0 to 8.7 by axis. Of three sites it is on the one that is lowest at a charge of +2, by 0.16 and 0.38 eV in PBEsol. Its other charges were started only there, and on another site its levels may differ.", "VASP then ran HSE06 on three of the defect's structures and on the perfect cell, with the atoms held. Those are the states that were stable in r²SCAN or might become so, and the hybrid hasn't tested any other charge. The valence-band top is the perfect cell's highest level, moved by r²SCAN's step from its k-point to the true top, and the gap of 3.2 eV is HSE06's by our DFT code. These values leave out spin–orbit coupling, which hardly changes the ground state's gap.", "Only the nearest neighbours are listed, so longer bonds may be left out.", "The remaining notes are on the crystal's structure and ground state.", "The gap in r²SCAN is typically 20 to 30% too narrow, by our tests."], "caution": "Some of these results are doubtful; see the notes after them.", "structure": {"cell": {"a": 8.114, "b": 7.025, "c": 6.585}, "sites": [["Mg", "2a", 0, 0.1684, 0], ["Mg", "4b", 0.2501, 0.6662, 0.0005], ["Hg", "2a", 0, 0.8333, 0.4975], ["S", "2a", 0, 0.1791, 0.6277], ["S", "2a", 0, 0.8351, 0.1064], ["S", "4b", 0.2413, 0.3389, 0.1282]], "relaxed_in": "r²SCAN", "starting_structure": "a calculated one from the Alexandria database"}, "values": {"host_band_gap_eV": 3.22, "stable_charges": [2, 0], "further_charges_may_be_stable": true, "transition_levels": [{"charges": "+2/0", "above_valence_band_eV": 1.77, "below_conduction_band_eV": 1.46}]}, "ground_state": {"method": "r²SCAN", "program": "our DFT code", "energy_above_hull_meV_per_atom": 29, "magnetic_order": "none"}, "notes_on_the_results": {"notes": ["As the Fermi level rises through the gap, the defect's charge goes from +2 to 0. (+2/0) lies 1.77 eV above the valence-band top and 1.46 eV below the conduction-band bottom. It takes more than one electron at once (negative U), and there the charge +1 lies 0.46 eV higher. No negative state was found to be stable in the gap.", "Counting from the valence-band top, the study from r²SCAN's energies, in the same gap, has (+2/0) at 1.61 eV.", "At a charge of +2, one Mg atom nearby moves 1.2 Å away from the site, and then has 4 S at 2.39 to 2.69 Å, while one other Mg atom moves 0.6 Å away from the site. At a charge of 0, one Hg atom nearby moves 1.2 Å towards the site, and then has 3 S at 3.00 to 3.08 Å and 3 Mg at 3.18 to 3.23 Å.", "No run was made at a negative charge, since the search stops where PBEsol shows no level of the defect's own for more electrons, so such a state isn't ruled out.", "HSE06 often makes so wide a gap too narrow, by a few tenths of an eV or, in the widest, by over 2 eV, so levels may lie further from one edge or both than is given, and one just inside the true gap may be missed."]}, "run_times": {"this_property": ["Our DFT code, r²SCAN single point (16 atoms, 36 k-points): 15 s on 4 vCPUs (AMD EPYC).", "Our DFT code, HSE06 single point (16 atoms, 36 k-points): 96 s on 16 vCPUs (AMD EPYC).", "Our DFT code, r²SCAN single point with band energies (16 atoms, 54 k-points, bands at 4 k-points): 17 s on 4 vCPUs (AMD EPYC).", "Our DFT code, r²SCAN DFPT Γ-point phonons, permittivity and Born charges with their ground state (16 atoms, 48 k-points, further k-points of its own for the field's response): 66 s on 16 vCPUs (AMD EPYC).", "pydefect, finite-size charge corrections, 10 runs: 2 s each on 4 vCPUs, summing to 20 s.", "Its runs, timed or not, include those on the perfect crystal, and the semilocal search for the defect's structures."]}}